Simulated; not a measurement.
{"formula": "AgTeSe4", "space_group": "P2/c", "property": "orbital make-up of the electronic states", "method": {"name": "r²SCAN+rVV10, with Löwdin's projections of the states", "program": "our DFT code", "known_error": "In our tests on 61 crystals, our DFT code and VASP agreed within 0.05 eV on a centre and 1 point on a share nine times in ten, but another choice of orbitals often changes a share by 10 to 60% of itself, and typically moves a centre by 0.1 eV, or by 0.3 for an early metal's d and 0.7 for a metal's p."}, "notes": ["Our DFT code projects the states on free atoms' orbitals, made orthogonal by Löwdin's method, and our own script averages over energy, so counts and shares are approximate.", "A shell's centre is the mean energy of the middle 80% of its filled states, over all its element's atoms, and its marks are the means around their 10% and 90% points. Its count includes its share of the bonds, so a formally empty shell has one too.", "Energies are from the Fermi level, and states are counted down to −12 eV, or −17 for Te 5s, Te 5p and Se 4p. A shell may have gaps between its marks, so its centre is a mean and needn't be a level. Weight in a distant band can pull a mark far out, and the centre too.", "Densities of states are of both spins, and are converged to about 5%, except beside narrow peaks and in dips. Those at the Fermi level are averaged over about 0.1 eV, so beside a steep edge they take in its tail.", "The rest of the states lies in shells that aren't named, such as most elements' outer s, or in no orbital, as between the atoms. Most metals' empty p shells aren't projected on, so their neighbours' counts and shares take in part of that weight.", "These states are calculated without spin–orbit coupling, which would split Se 4p and Te 5p."], "structure": {"cell": {"a": 5.375, "b": 7.66, "c": 8.228, "beta": 106.83}, "sites": [["Ag", "2e", 0, 0.2958, 0.25], ["Te", "2f", 0.5, 0.8135, 0.25], ["Se", "4g", 0.1854, 0.0855, 0.0514], ["Se", "4g", 0.3003, 0.4532, 0.5212]], "relaxed_in": "r²SCAN+rVV10", "starting_structure": "a calculated one from the Alexandria database"}, "values": {"filled_shells": {"Ag 4d": {"electrons_per_atom": 9.8, "centre_eV": -3.75, "lower_mark_eV": -4.8, "upper_mark_eV": -2.1}, "Te 5s": {"electrons_per_atom": 2.0, "centre_eV": -11.25, "lower_mark_eV": -13.8, "upper_mark_eV": -5.2}, "Te 5p": {"electrons_per_atom": 3.6, "centre_eV": -3.51, "lower_mark_eV": -7.6, "upper_mark_eV": -0.8}, "Se 4p": {"electrons_per_atom": 4.3, "centre_eV": -3.37, "lower_mark_eV": -6.6, "upper_mark_eV": -0.7}}, "states_at_the_fermi_level_per_eV_per_atom": 0.35, "mean_states_per_eV_per_atom_in_ranges_from_the_fermi_level": {"−1.5 to 0 eV": 0.63, "−0.3 to 0 eV": 0.5, "0 to 0.3 eV": 0.26, "0 to 1.5 eV": 0.25}, "shares_at_the_fermi_level_percent": {"Se 4p": 66, "Te 5p": 22, "Ag 4d": 7, "Te 5s": 2, "the rest": 4}, "states_at_the_fermi_level_per_eV_per_atom_of_its_element": {"Ag 4d": 0.14, "Te 5s": 0.032, "Te 5p": 0.45, "Se 4p": 0.35}}, "ground_state": {"method": "r²SCAN+rVV10", "program": "our DFT code", "energy_above_hull_meV_per_atom": 119, "magnetic_order": "none"}, "notes_on_the_results": {"notes": ["Within 1.5 eV of the Fermi level the density of states, per eV and atom and averaged over about 0.1 eV, is highest (0.74) at −1.25 eV. Within 1.5 eV of the Fermi level it is lowest (0.097) at +0.85 eV."]}, "run_times": {"this_property": ["Our DFT code, r²SCAN+rVV10 single point with density of states (12 atoms, 175 k-points, 1,053-point k-mesh for the density of states): 68 s on 16 vCPUs (AMD EPYC)."]}}